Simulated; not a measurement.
{"formula": "GaP", "space_group": "F-43m", "property": "sound speeds, the Debye temperature, and rough estimates of the thermal conductivity", "method": {"name": "Christoffel's equation for sound, starting from the crystal as relaxed in r²SCAN+D3", "program": "dft", "run_in": "r²SCAN+D3", "by_quantity": ["Debye temperature, longitudinal speed of sound, transverse speed of sound: r²SCAN+D3, from the elastic constants"], "in_general": "The elastic constants, from strained cells in the ground state's own method, give the speeds and the Debye temperature. Cahill's model gives the conductivity of a glass, and Slack's formula a rough one for the crystal, with no scattering calculated and the anharmonicity guessed from Poisson's ratio. In our test on 51 measured crystals, with r²SCAN's elastic constants, Slack's was typically off by a factor of 2.6, either way. The ground state's own program gives the stresses. Our own scripts fit the elastic constants to them, and apply the published formulas."}, "values": {"longitudinal_sound_speed_of_a_polycrystal_in_km/s": 6.35, "shear_sound_speed_of_a_polycrystal_in_km/s": 3.74, "Debye_mean_of_the_sound_speeds_in_km/s": 4.12, "highest_sound_speed_in_any_direction_in_km/s": 6.74, "lowest_sound_speed_in_any_direction_in_km/s": 3.13, "acoustic_impedance_of_a_polycrystal_in_MRayl": 26.6, "Debye_temperature_from_the_elastic_constants_in_K": 452, "least_lattice_thermal_conductivity_at_300_K_by_Cahill's_model_in_W/(m_K)": 0.91, "lattice_thermal_conductivity_at_300_K_by_Slack's_formula_in_W/(m_K)": 42.2}, "structure": {"cell": {"a": 5.428}, "sites": [["Ga", "4a", 0, 0, 0], ["P", "4c", 0.25, 0.25, 0.25]], "relaxed_in": "r²SCAN+D3", "starting_structure": "a measured one from the Crystallography Open Database"}, "notes_on_the_results": {"notes": ["Sound, from the elastic constants by the DFT code's r²SCAN+D3: in a polycrystal 6.35 km/s lengthwise and 3.74 in shear, from a bulk modulus of 90.5 GPa, a shear modulus of 58.6 GPa and a density of 4.18 g/cm³. Its acoustic impedance is 26.6 MRayl.", "The three waves' speeds in km/s are 5.89, 4.22 and 4.22 along a. Over all directions they range from 3.13 to 6.74.", "Debye temperature: 452 K, from a mean speed of 4.12 km/s, which is over the single crystal's directions and weights the slowest waves most.", "Cahill's model gives 0.91 W/(m K) at 300 K for the conductivity that its lattice would have as a glass, which is roughly the least that it could have.", "Slack's formula gives 42 W/(m K) at 300 K, for 2 atoms in the primitive cell and a Grüneisen parameter of 1.42, which is only guessed from Poisson's ratio, 0.23. No scattering of phonons was calculated."]}, "run_times": {"this_calculation": ["r²SCAN+D3 relaxation in a fixed cell for the elastic constants, 2 runs (2 atoms, 432 k-points, 3 steps): 7 s each on 4 vCPUs (Intel Xeon)."]}}